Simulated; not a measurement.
{"formula": "Ca3Au2Al3", "space_group": "Pnma", "property": "plasma frequency and Fermi velocity", "method": {"name": "r²SCAN", "program": "The DFT code and BoltzTraP2 26.3.1", "known_error": "In our tests on 28 metals, its plasma frequencies missed the measured ones by 13% in the median and were mostly too high, most of all in the magnets Fe and FeSn, at 1.7 and 2.6 times the measured."}, "notes": ["BoltzTraP2 interpolated the bands from 2400 irreducible k-points. The sums over the Fermi surface are at 300 K, without spin–orbit coupling. The plasma frequency is Drude's, unscreened. All electrons are taken to have one mean free path λ, which isn't calculated. Correlations that make electrons heavier are left out."], "structure": {"cell": {"a": 8.226, "b": 15.498, "c": 5.863}, "sites": [["Ca", "4c", 0.1878, 0.25, 0.1173], ["Ca", "8d", 0.0401, 0.1097, 0.6159], ["Au", "8d", 0.1063, 0.6056, 0.8836], ["Al", "4c", 0.3435, 0.25, 0.6038], ["Al", "8d", 0.1804, 0.0362, 0.1159]], "relaxed_in": "r²SCAN", "starting_structure": "a calculated one from the Alexandria database"}, "values": {"plasma_frequency_eV": 2.54, "rms_fermi_velocity_1e5_m_per_s": 3.07, "resistivity_times_mean_free_path_1e-16_ohm_m2": 25.8, "lowest_plasma_frequency_eV": 2.47, "highest_plasma_frequency_eV": 2.61, "resistivity_times_mean_free_path_along_best_axis_1e-16_ohm_m2": 23.6, "resistivity_times_mean_free_path_along_worst_axis_1e-16_ohm_m2": 27.4}, "ground_state": {"method": "r²SCAN", "program": "dft", "energy_above_hull_meV_per_atom": 71, "magnetic_order": "none"}, "notes_on_the_results": {"notes": ["The plasma frequency is 2.61 eV along a, 2.54 along c and 2.47 along b, with a root mean square of 2.54. On their own k-mesh, these sums have 0.61 states per eV and atom at the Fermi level.", "The resistivity times λ is 23.6 × 10⁻¹⁶ Ω m² along a, 26.6 along c and 27.4 along b, with a harmonic mean of 25.8."]}, "run_times": {"this_property": ["r²SCAN single point with band energies, 13 runs (32 atoms, 60 k-points): from 40 s (bands at 30 k-points) to 8.9 min (bands at 320 k-points) on 16 vCPUs (Intel Xeon), summing to 44 min.", "BoltzTraP2, band interpolation and Boltzmann transport, 6 runs (32 atoms): from 3 s (16 bands, 30 irreducible k-points) to 47 s (16 bands, 2,400 irreducible k-points) on 4 vCPUs (AMD EPYC), summing to 69 s.", "Together these used 12 vCPU-hours."]}}